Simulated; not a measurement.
{"formula": "Zr6TiNb", "space_group": "I4/mmm", "property": "orbital make-up of the electronic states", "method": {"name": "r²SCAN, with Löwdin's projections of the states", "program": "our DFT code", "known_error": "In our tests on 61 crystals, our DFT code and VASP agreed within 0.05 eV on a centre and 1 point on a share nine times in ten, but another choice of orbitals often changes a share by 10 to 60% of itself, and typically moves a centre by 0.1 eV, or by 0.3 for an early metal's d and 0.7 for a metal's p."}, "notes": ["Our DFT code projects the states on free atoms' orbitals, made orthogonal by Löwdin's method, and our own script averages over energy, so counts and shares are approximate.", "A shell's centre is the mean energy of the middle 80% of its filled states, over all its element's atoms, and its marks are the means around their 10% and 90% points. Its count includes its share of the bonds, so a formally empty shell has one too.", "Energies are from the Fermi level, and states are counted down to −17 eV. A shell may have gaps between its marks, so its centre is a mean and needn't be a level. Weight in a distant band can pull a mark far out, and the centre too.", "Densities of states are of both spins, and are converged to about 5%, except beside narrow peaks and in dips. Those at the Fermi level are averaged over about 0.1 eV, so beside a steep edge they take in its tail.", "The rest of the states lies in shells that aren't named, such as most elements' outer s, or in no orbital, as between the atoms. Most metals' empty p shells aren't projected on, so their neighbours' counts and shares take in part of that weight.", "The remaining notes are on the crystal's structure and ground state.", "r²SCAN can give a metal moments that are too large, or that the real one lacks, and can choose the wrong order."], "values": {"filled_shells": {"Zr 4d": {"electrons_per_atom": 3.1, "centre_eV": -1.31, "lower_mark_eV": -2.6, "upper_mark_eV": -0.3}, "Ti 3d": {"electrons_per_atom": 2.8, "centre_eV": -1.09, "lower_mark_eV": -2.4, "upper_mark_eV": -0.3}, "Nb 4d": {"electrons_per_atom": 4.4, "centre_eV": -1.41, "lower_mark_eV": -2.6, "upper_mark_eV": -0.3}}, "states_at_the_fermi_level_per_eV_per_atom": 1.4, "mean_states_per_eV_per_atom_in_ranges_from_the_fermi_level": {"−1.5 to 0 eV": 1.38, "−0.3 to 0 eV": 1.36, "0 to 0.3 eV": 1.35, "0 to 1.5 eV": 1.12}, "shares_at_the_fermi_level_percent": {"Zr 4d": 65, "Nb 4d": 10, "Ti 3d": 9, "the rest": 15}, "states_at_the_fermi_level_per_eV_per_atom_of_its_element": {"Zr 4d": 1.22, "Ti 3d": 1.04, "Nb 4d": 1.15}}, "structure": {"cell": {"a": 4.819, "c": 15.116}, "sites": [["Zr", "4e", 0, 0, 0.251], ["Zr", "8g", 0, 0.5, 0.114], ["Ti", "2a", 0, 0, 0], ["Nb", "2b", 0, 0, 0.5]], "relaxed_in": "r²SCAN", "starting_structure": "a calculated one from the Alexandria database"}, "ground_state": {"method": "r²SCAN", "program": "our DFT code", "energy_above_hull_meV_per_atom": 91, "magnetic_order": "antiferromagnetic"}, "notes_on_the_results": {"notes": ["Within 1.5 eV of the Fermi level the density of states, per eV and atom and averaged over about 0.1 eV, is highest (1.86) at −0.80 eV. It stays above half of that from −1.23 to +1.08 eV. Within 1.5 eV of the Fermi level it is lowest (0.55) at the upper end of that range."]}, "run_times": {"this_property": ["Our DFT code, r²SCAN single point with density of states (16 atoms, 192 k-points, 980-point k-mesh for the density of states, spin-polarised): 54 s on 16 vCPUs (AMD EPYC)."]}}